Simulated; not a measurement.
{"formula": "La3Pd8Zn3", "space_group": "C2/m", "property": "optical response and colour of a metal", "method": {"name": "r²SCAN", "program": "dft", "known_error": "In our tests on 21 metals, its reflectance near 633 nm missed the measured one by 4 percentage points in the median, but by 19 to 28 in copper, TiN and AuAl₂, and in an earlier test by 38 in VN."}, "notes": ["The spectrum is that of independent particles, without local fields or spin–orbit coupling. The free electrons' damping isn't calculated, but taken as 0.1 eV. The transitions between bands are smeared by 0.1 eV, and their lifetimes, which would smooth peaks and dips, are left out.", "A reflectance is a flat surface's at normal incidence, and the colour is that of its mirror reflection in daylight. They and ε are means over polarisations. The film is free-standing and has that mean ε, and the sunlight is AM1.5G. The sphere is far smaller than the wavelength, and a value for a range is a mean over photon energy.", "r²SCAN misplaces the f levels of La, so the transitions from or to them are unreliable.", "The lowest plasmon is taken as the first energy at which ε₁ rises through zero with an ε₂ under 2, or under 5 if that zero is sharp. The strongest peak of energy loss can lie far higher. Over 8 eV ε₁ often grazes zero, so the plasmon can be many eV wide, and another zero could have counted. Its energy hasn't been tested against measurement."], "values": {"unscreened_plasma_energy_of_free_electrons_eV": 3.48, "least_unscreened_plasma_energy_over_polarisations_eV": 3.16, "polarisation_of_plasmon_and_onset": "in the direction in which the crystal conducts best", "lowest_plasmon_eV": 9.31, "interband_onset_eV": null, "reflectance_percent": {"450 nm": 48, "550 nm": 49, "633 nm": 51, "650 nm": 51}, "permittivity_at_633_nm": {"ε1": -0.22, "ε2": 17}, "interband_ε2": {"0.5 eV": 60, "0.75 eV": 46, "1 eV": 35, "1.25 eV": 25, "1.5 eV": 20, "2 eV": 17, "3 eV": 15, "5 eV": 6.4}, "plasmonic_quality_−ε1/ε2_at_633_nm": 0.01, "colour_CIELAB": {"L*": 76, "a*": 1, "b*": 1, "C*": 2}, "sunlight_absorbed_by_an_opaque_piece_percent": 43, "daylight_through_a_10_nm_film_percent": 28, "width_of_hyperbolic_range_eV": 0.0, "absorption_of_a_small_sphere_in_water_um2_per_um3": {"400 to 700 nm": 16, "700 to 1350 nm": 6.4}, "mean_interband_ε2_from_800_to_2500_nm": 35}, "structure": {"cell": {"a": 15.867, "b": 4.432, "c": 9.099, "beta": 123.45}, "sites": [["La", "2a", 0, 0, 0], ["La", "4i", 0.3018, 0, 0.327], ["Pd", "4i", 0.1204, 0, 0.3975], ["Pd", "4i", 0.1259, 0, 0.8401], ["Pd", "4i", 0.3404, 0, 0.7293], ["Pd", "4i", 0.4958, 0, 0.3176], ["Zn", "2c", 0, 0, 0.5], ["Zn", "4i", 0.3243, 0, 0.9912]], "relaxed_in": "r²SCAN", "starting_structure": "a calculated one from the Alexandria database"}, "ground_state": {"method": "r²SCAN", "program": "dft", "energy_above_hull_meV_per_atom": 45, "magnetic_order": "none"}, "notes_on_the_results": {"notes": ["The free electrons' plasma energy is 3.48 eV (3.7 along b, 3.6 at 25° from c and 3.2 at 58° from a). The plasmon is given for light polarised in the direction in which the crystal conducts best. That polarisation's ε₁ first rises through zero at 1.76 eV, but with an ε₂ of 18 that is too damped to count as a plasmon. The lowest zero that is sharp, or has little loss, is the plasmon at 9.31 eV.", "For light polarised in the direction in which the crystal conducts best, the ε₂ of the transitions between bands is already over 1 at 0.3 eV, the lowest energy that is looked at, so no onset is given. A clear window, in which it stays under 1 just above the plasmon, is looked for only where the plasmon lies under 5 eV.", "At 633 nm, by axis, ε is −2.7 + 18i perpendicular to the bc plane, 0.41 + 19i along b and 1.7 + 13i along c. Depending on the polarisation, the reflectance runs from 45 to 55%, a contrast of 11 points by the unrounded values.", "The absorption of a small sphere of it in water has no strong, clear peak between 0.5 and 5 eV, but rises to 83 μm² per μm³ by 5 eV. The sphere's plasmon needs ε₁ near −3.5 and a small ε₂.", "From 1.74 eV to 3.38 eV, ε₁ is negative for one polarisation and positive for another. But to count as hyperbolic it has to be larger in size than ε₂ in both, and no such range is 0.05 eV wide. Within that stretch it comes nearest at 2.64 eV, where ε is −3.4 + 15i along b and 4.2 + 14i at 6° from c."]}, "run_times": {"this_property": ["r²SCAN single point with independent-particle optics (14 atoms, 240 k-points, 262 bands, k·p interpolation between the k-points): 74 s on 16 vCPUs (AMD EPYC)."]}}